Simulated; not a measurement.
{"formula": "C18H14N2", "space_group": "Pc", "property": "spin–orbit splittings at the band edges", "method": {"name": "r²SCAN with spin–orbit coupling", "program": "dft", "known_error": "In our tests on 11 semiconductors with no atom heavier than tellurium, r²SCAN's split-off energies were typically 5% under the measured ones (in Carrier and Wei, arXiv:cond-mat/0403409), while its gaps are usually too narrow, and its spin splittings have had only one test against measurement (Sakano et al., arXiv:1205.3005)."}, "notes": ["The bands, and so the gap, were made self-consistent with spin–orbit coupling, with no atom moved.", "Coordinates of k are in the reciprocal axes of the conventional cell.", "The remaining notes are on the crystal's structure and ground state.", "In a crystal of molecules, the gap in r²SCAN+rVV10 was typically 35 to 45% narrower than by G₀W₀ in our tests."], "structure": {"cell": {"a": 8.033, "b": 9.118, "c": 9.505, "beta": 110.5}, "sites": [["C", "2a", 0, 0.0167, 0], ["C", "2a", 0.0643, 0.3856, 0.9309], ["C", "2a", 0.1061, 0.149, 0.07], ["C", "2a", 0.1071, 0.4881, 0.838], ["C", "2a", 0.146, 0.2508, 0.9617], ["C", "2a", 0.2293, 0.4531, 0.7726], ["C", "2a", 0.2724, 0.2115, 0.8942], ["C", "2a", 0.3123, 0.3139, 0.7966], ["C", "2a", 0.359, 0.0739, 0.9185], ["C", "2a", 0.4352, 0.2739, 0.7269], ["C", "2a", 0.4786, 0.0387, 0.85], ["C", "2a", 0.5175, 0.1395, 0.7533], ["C", "2a", 0.6528, 0.3466, 0.2406], ["C", "2a", 0.6668, 0.3918, 0.3855], ["C", "2a", 0.7414, 0.2232, 0.2174], ["C", "2a", 0.7677, 0.3139, 0.5124], ["C", "2a", 0.8445, 0.1444, 0.3437], ["C", "2a", 0.8542, 0.1895, 0.4887], ["H", "2a", 0.0336, 0.2089, 0.1303], ["H", "2a", 0.0421, 0.4058, 0.3193], ["H", "2a", 0.2294, 0.112, 0.1567], ["H", "2a", 0.2638, 0.4691, 0.201], ["H", "2a", 0.3299, -0.0057, 0.9912], ["H", "2a", 0.4621, 0.3513, 0.6507], ["H", "2a", 0.5422, 0.0679, 0.3694], ["H", "2a", 0.5695, 0.4084, 0.1441], ["H", "2a", 0.6119, 0.1098, 0.6999], ["H", "2a", 0.597, 0.4896, 0.3986], ["H", "2a", 0.7264, 0.1875, 0.1047], ["H", "2a", 0.7786, 0.3486, 0.6245], ["H", "2a", 0.9653, 0.0664, 0.6963], ["H", "2a", 0.9676, 0.4156, 0.9821], ["N", "2a", 0.9391, 0.0154, 0.3554], ["N", "2a", 0.9549, 0.0847, 0.585]], "relaxed_in": "r²SCAN+rVV10", "starting_structure": "a measured one from the Crystallography Open Database"}, "values": {"r²SCAN_gap_without_the_coupling_eV": 3.15, "r²SCAN_gap_with_the_coupling_eV": 3.15, "valence_top_at": "near k = (0.29, 0.5, 0.04)", "conduction_bottom_at": "zone-boundary point k = (0.5, 0, 0)", "valence_spin_splitting_meV": 0, "conduction_spin_splitting_meV": 0, "conduction_spin_splitting_coefficient_α_eV_Å": "under 0.05"}, "ground_state": {"method": "r²SCAN+rVV10", "program": "dft", "energy_above_hull_meV_per_atom": 149, "magnetic_order": "none"}, "notes_on_the_results": {"notes": ["Without the coupling, neither edge is a threefold level that lies clear of the other bands, so no split-off energy is given.", "Spins at the valence edge: the band's two branches lie within 1 meV of each other. The edge lies 0.166 Å⁻¹ from the zone-boundary point k = (0.5, 0.5, 0), where time reversal makes them meet, and 1.5 meV higher than the band there. That is more than the splitting, so the edge has been moved by something else, and no linear coefficient describes it.", "Spins at the conduction edge: the band's two branches lie within 1 meV of each other. Near the zone-boundary point k = (0.5, 0, 0) they have no splitting that is linear in k, or one with a coefficient under 0.05 eV Å.", "The remaining notes are on the crystal's structure and ground state.", "Its volume ends 6% smaller than in the measured structure from which it began. The calculation leaves out thermal and zero-point expansion."]}, "run_times": {"this_property": ["r²SCAN single point, 2 runs (68 atoms): 8 s (16 k-points) and 18 s (60 k-points) on 16 vCPUs.", "r²SCAN single point with band energies, 3 runs (68 atoms, 16 k-points): from 13 s (bands at 10 k-points) to 33 s (bands at 53 k-points) on 16 vCPUs (AMD EPYC), summing to 74 s.", "r²SCAN+SOC single point with band energies (68 atoms, 16 k-points, with a search for the band edges over many further k-points): 2.6 min on 16 vCPUs (AMD EPYC).", "Together these used 69 vCPU-minutes."]}}